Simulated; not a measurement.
{"formula": "BaScSe2F", "space_group": "P4/mmm", "property": "band gap", "method": {"name": "HSE06, without phonons or spin–orbit coupling, but for the values that name the coupling", "program": "dft", "known_error": "In our tests on 150 semiconductors to which it gave 1 to 4 eV, HSE06 missed the measured gap by 0.3 eV on average, and was up to about 1 eV too narrow in ionic ones."}, "values": {"band_gap_eV": 1.81, "gap_type": "indirect", "valence_top_at": "A", "conduction_bottom_at": "Γ", "least_direct_gap_eV": 2.09, "least_direct_gap_at": "Γ", "band_gap_with_spin_orbit_eV": 1.8}, "structure": {"cell": {"a": 5.359, "c": 4.164}, "sites": [["Ba", "1a", 0, 0, 0], ["Sc", "1d", 0.5, 0.5, 0.5], ["Se", "2e", 0, 0.5, 0.5], ["F", "1c", 0.5, 0.5, 0]], "relaxed_in": "r²SCAN", "starting_structure": "a calculated one from the Alexandria database"}, "ground_state": {"method": "r²SCAN", "program": "dft", "energy_above_hull_meV_per_atom": 4, "band_gap_eV": 1.3, "magnetic_order": "none"}, "notes_on_the_results": {"notes": ["The gap with spin–orbit coupling is HSE06's, less the 0.01 eV that the coupling takes from the gap in r²SCAN on this structure."]}, "run_times": {"this_property": ["HSE06 single point with band energies (5 atoms, 175 k-points, bands at 3 k-points): 24 s on 16 vCPUs (AMD EPYC).", "r²SCAN+SOC single point with band energies (5 atoms, 72 k-points, with a search for the band edges over many further k-points): 8 s on 16 vCPUs (AMD EPYC).", "Together these used 8.5 vCPU-minutes.", "Of these, the runs added for a study of the band edges with spin–orbit coupling (methods run: r²SCAN+SOC) used 2.1 vCPU-minutes.", "A calculation may also rest on runs that weren't added for it."]}}